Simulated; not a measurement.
{"formula": "Dy3GaO6", "space_group": "Cmc2_1", "property": "infrared spectrum", "method": {"name": "r²SCAN, from the harmonic vibrations at Γ and the Born charges", "program": "our DFT code", "known_error": "In our tests of r²SCAN on 200 measured infrared and Raman lines of 41 crystals, half of the frequencies were within 1.6% and nine in ten within 7%, soft ones worst, but no intensity was compared with a measurement; none of those tests used our PAW files with 4f in the core."}, "notes": ["By symmetry, the optical modes are 13A2, seen in Raman spectra alone; and 16A1 + 12B1 + 16B2, seen in both Raman and infrared spectra.", "Only a few kinds of bond are examined in naming a mode's motion, so it may also stretch others.", "The lines are at their harmonic, transverse frequencies. Stability away from Γ wasn't calculated. Intensities are areas, averaged over directions and for a mole of the formula as it's written. A relative one has the largest as 100, and is null where symmetry forbids the line. Brackets give the direction of the field that is absorbed. Only the main shares of the kinetic energy are given.", "The remaining notes are on the crystal's structure and ground state.", "Dy is calculated as trivalent, with its 4f electrons held in the core, so their moment and levels are left out. Its PAW file is pslibrary's, regenerated with an added f projector that was set by agreement with VASP.", "The gap in r²SCAN is usually too narrow, but the 4f levels that are left out, above all Pr's and Tb's, can really lie inside a wide gap, and make the real one narrower still."], "caution": "Some of these results are doubtful; see the notes after them.", "values": {"infrared_active_lines": 44, "strongest_line_cm-1": 319, "its_intensity_km_per_mol": 1505, "total_intensity_km_per_mol": 7117, "highest_polar_longitudinal_frequency_cm-1": 687, "lines": [{"frequency_cm-1": 75, "symmetry": "A2", "relative_intensity": null, "raman_active": true, "kinetic_energy": "Dy 81%"}, {"frequency_cm-1": 100, "symmetry": "B1 (∥ a)", "relative_intensity": 0, "raman_active": true, "kinetic_energy": "Dy 95%"}, {"frequency_cm-1": 109, "symmetry": "B1 (∥ a)", "relative_intensity": 0, "raman_active": true, "kinetic_energy": "Dy 93%"}, {"frequency_cm-1": 114, "symmetry": "B2 (∥ b)", "relative_intensity": 1, "raman_active": true, "kinetic_energy": "Dy 95%"}, {"frequency_cm-1": 115, "symmetry": "A1 (∥ c)", "relative_intensity": 0, "raman_active": true, "kinetic_energy": "Dy 92%"}, {"frequency_cm-1": 117, "symmetry": "A2", "relative_intensity": null, "raman_active": true, "kinetic_energy": "Dy 95%"}, {"frequency_cm-1": 126, "symmetry": "A1 (∥ c)", "relative_intensity": 0, "raman_active": true, "kinetic_energy": "Dy 59%, Ga 35%"}, {"frequency_cm-1": 130, "symmetry": "A1 (∥ c)", "relative_intensity": 0, "raman_active": true, "kinetic_energy": "Dy 95%"}, {"frequency_cm-1": 133, "symmetry": "A2", "relative_intensity": null, "raman_active": true, "kinetic_energy": "Dy 90%"}, {"frequency_cm-1": 135, "symmetry": "B2 (∥ b)", "relative_intensity": 0, "raman_active": true, "kinetic_energy": "Dy 94%"}, {"frequency_cm-1": 142, "symmetry": "A2", "relative_intensity": null, "raman_active": true, "kinetic_energy": "Dy 77%, Ga 16%"}, {"frequency_cm-1": 161, "symmetry": "B2 (∥ b)", "relative_intensity": 0, "raman_active": true, "kinetic_energy": "Dy 54%, Ga 34%"}, {"frequency_cm-1": 163, "symmetry": "B1 (∥ a)", "relative_intensity": 11, "raman_active": true, "kinetic_energy": "Ga 43%, Dy 38%, O 19%", "motion": "shifts GaO₄ groups"}, {"frequency_cm-1": 174, "symmetry": "A1 (∥ c)", "relative_intensity": 17, "raman_active": true, "kinetic_energy": "O 56%, Ga 26%, Dy 18%", "motion": "shifts GaO₄ groups"}, {"frequency_cm-1": 174, "symmetry": "A2", "relative_intensity": null, "raman_active": true, "kinetic_energy": "Dy 41%, Ga 40%, O 20%"}, {"frequency_cm-1": 183, "symmetry": "B2 (∥ b)", "relative_intensity": 4, "raman_active": true, "kinetic_energy": "Dy 86%"}, {"frequency_cm-1": 188, "symmetry": "B2 (∥ b)", "relative_intensity": 7, "raman_active": true, "kinetic_energy": "Ga 55%, Dy 33%", "motion": "shifts GaO₄ groups"}, {"frequency_cm-1": 197, "symmetry": "A1 (∥ c)", "relative_intensity": 0, "raman_active": true, "kinetic_energy": "Dy 52%, Ga 31%, O 17%"}, {"frequency_cm-1": 216, "symmetry": "B1 (∥ a)", "relative_intensity": 2, "raman_active": true, "kinetic_energy": "Dy 82%"}, {"frequency_cm-1": 225, "symmetry": "A1 (∥ c)", "relative_intensity": 0, "raman_active": true, "kinetic_energy": "Dy 80%"}, {"frequency_cm-1": 243, "symmetry": "B2 (∥ b)", "relative_intensity": 0, "raman_active": true, "kinetic_energy": "Dy 49%, Ga 32%, O 18%"}, {"frequency_cm-1": 247, "symmetry": "A1 (∥ c)", "relative_intensity": 0, "raman_active": true, "kinetic_energy": "O 60%, Ga 28%", "motion": "stretches Dy–O"}, {"frequency_cm-1": 248, "symmetry": "A2", "relative_intensity": null, "raman_active": true, "kinetic_energy": "O 93%", "motion": "turns GaO₄ groups"}, {"frequency_cm-1": 254, "symmetry": "B1 (∥ a)", "relative_intensity": 3, "raman_active": true, "kinetic_energy": "O 98%", "motion": "turns GaO₄ groups"}, {"frequency_cm-1": 302, "symmetry": "A2", "relative_intensity": null, "raman_active": true, "kinetic_energy": "O 93%", "motion": "turns GaO₄ groups"}, {"frequency_cm-1": 310, "symmetry": "A1 (∥ c)", "relative_intensity": 13, "raman_active": true, "kinetic_energy": "O 89%", "motion": "stretches Dy–O"}, {"frequency_cm-1": 314, "symmetry": "B1 (∥ a)", "relative_intensity": 89, "raman_active": true, "kinetic_energy": "O 83%", "motion": "stretches Dy–O"}, {"frequency_cm-1": 319, "symmetry": "B2 (∥ b)", "relative_intensity": 100, "raman_active": true, "kinetic_energy": "O 83%", "motion": "bends GaO₄ groups"}, {"frequency_cm-1": 344, "symmetry": "B1 (∥ a)", "relative_intensity": 9, "raman_active": true, "kinetic_energy": "O 95%", "motion": "stretches Dy–O"}, {"frequency_cm-1": 353, "symmetry": "B2 (∥ b)", "relative_intensity": 12, "raman_active": true, "kinetic_energy": "O 95%", "motion": "bends GaO₄ groups"}, {"frequency_cm-1": 360, "symmetry": "A1 (∥ c)", "relative_intensity": 82, "raman_active": true, "kinetic_energy": "O 87%", "motion": "stretches Dy–O"}, {"frequency_cm-1": 361, "symmetry": "A2", "relative_intensity": null, "raman_active": true, "kinetic_energy": "O 96%", "motion": "bends GaO₄ groups"}, {"frequency_cm-1": 361, "symmetry": "B2 (∥ b)", "relative_intensity": 0, "raman_active": true, "kinetic_energy": "O 99%", "motion": "turns GaO₄ groups"}, {"frequency_cm-1": 362, "symmetry": "B1 (∥ a)", "relative_intensity": 0, "raman_active": true, "kinetic_energy": "O 98%", "motion": "stretches Dy–O"}, {"frequency_cm-1": 365, "symmetry": "A1 (∥ c)", "relative_intensity": 2, "raman_active": true, "kinetic_energy": "O 98%", "motion": "stretches Dy–O"}, {"frequency_cm-1": 375, "symmetry": "B1 (∥ a)", "relative_intensity": 10, "raman_active": true, "kinetic_energy": "O 98%", "motion": "turns GaO₄ groups"}, {"frequency_cm-1": 383, "symmetry": "A2", "relative_intensity": null, "raman_active": true, "kinetic_energy": "O 97%", "motion": "stretches Dy–O"}, {"frequency_cm-1": 394, "symmetry": "A2", "relative_intensity": null, "raman_active": true, "kinetic_energy": "O 95%", "motion": "stretches Dy–O"}, {"frequency_cm-1": 407, "symmetry": "A1 (∥ c)", "relative_intensity": 9, "raman_active": true, "kinetic_energy": "O 84%, Ga 16%", "motion": "bends GaO₄ groups"}, {"frequency_cm-1": 423, "symmetry": "A1 (∥ c)", "relative_intensity": 19, "raman_active": true, "kinetic_energy": "O 98%", "motion": "stretches Dy–O"}, {"frequency_cm-1": 433, "symmetry": "A2", "relative_intensity": null, "raman_active": true, "kinetic_energy": "O 98%", "motion": "stretches Dy–O"}, {"frequency_cm-1": 433, "symmetry": "B1 (∥ a)", "relative_intensity": 6, "raman_active": true, "kinetic_energy": "O 97%", "motion": "stretches Dy–O"}, {"frequency_cm-1": 437, "symmetry": "B2 (∥ b)", "relative_intensity": 4, "raman_active": true, "kinetic_energy": "O 88%", "motion": "bends GaO₄ groups"}, {"frequency_cm-1": 458, "symmetry": "B2 (∥ b)", "relative_intensity": 1, "raman_active": true, "kinetic_energy": "O 96%", "motion": "stretches Dy–O"}, {"frequency_cm-1": 495, "symmetry": "B1 (∥ a)", "relative_intensity": 0, "raman_active": true, "kinetic_energy": "O 91%", "motion": "stretches Dy–O"}, {"frequency_cm-1": 529, "symmetry": "B2 (∥ b)", "relative_intensity": 0, "raman_active": true, "kinetic_energy": "O 96%", "motion": "stretches Dy–O"}, {"frequency_cm-1": 559, "symmetry": "A1 (∥ c)", "relative_intensity": 0, "raman_active": true, "kinetic_energy": "O 92%", "motion": "stretches Ga–O antisymmetrically"}, {"frequency_cm-1": 570, "symmetry": "B2 (∥ b)", "relative_intensity": 20, "raman_active": true, "kinetic_energy": "O 90%", "motion": "stretches Ga–O antisymmetrically"}, {"frequency_cm-1": 571, "symmetry": "A2", "relative_intensity": null, "raman_active": true, "kinetic_energy": "O 93%"}, {"frequency_cm-1": 585, "symmetry": "A1 (∥ c)", "relative_intensity": 0, "raman_active": true, "kinetic_energy": "O 91%", "motion": "stretches Dy–O"}, {"frequency_cm-1": 593, "symmetry": "B2 (∥ b)", "relative_intensity": 0, "raman_active": true, "kinetic_energy": "O 92%", "motion": "stretches Dy–O"}, {"frequency_cm-1": 596, "symmetry": "B1 (∥ a)", "relative_intensity": 23, "raman_active": true, "kinetic_energy": "O 95%", "motion": "stretches Ga–O antisymmetrically"}, {"frequency_cm-1": 618, "symmetry": "A2", "relative_intensity": null, "raman_active": true, "kinetic_energy": "O 93%", "motion": "stretches Dy–O"}, {"frequency_cm-1": 623, "symmetry": "A1 (∥ c)", "relative_intensity": 22, "raman_active": true, "kinetic_energy": "O 89%", "motion": "stretches Ga–O antisymmetrically"}, {"frequency_cm-1": 645, "symmetry": "B2 (∥ b)", "relative_intensity": 0, "raman_active": true, "kinetic_energy": "O 98%", "motion": "stretches Ga–O"}, {"frequency_cm-1": 649, "symmetry": "A1 (∥ c)", "relative_intensity": 0, "raman_active": true, "kinetic_energy": "O 97%", "motion": "stretches Ga–O"}, {"frequency_cm-1": 677, "symmetry": "B2 (∥ b)", "relative_intensity": 0, "raman_active": true, "kinetic_energy": "O 95%", "motion": "stretches Ga–O"}]}, "structure": {"cell": {"a": 8.828, "b": 11.065, "c": 5.399}, "sites": [["Dy", "4a", 0, 0.1023, 0], ["Dy", "8b", 0.1929, 0.3948, 0.0479], ["Ga", "4a", 0, 0.3069, 0.5787], ["O", "4a", 0, 0.284, 0.2423], ["O", "4a", 0, 0.4611, 0.7208], ["O", "8b", 0.1603, 0.0163, 0.2748], ["O", "8b", 0.158, 0.2365, 0.7567]], "relaxed_in": "r²SCAN", "starting_structure": "a measured one from the Crystallography Open Database"}, "ground_state": {"method": "r²SCAN", "program": "our DFT code", "energy_above_hull_meV_per_atom": 0, "magnetic_order_without_4f_moments": "none"}, "notes_on_the_results": {"notes": ["The second strongest line, at 314 cm⁻¹, is 89% as strong as the strongest, so a small error could make them change places.", "The Born charges, as means over directions and each element's atoms, are 3.76 for Dy, 2.67 for Ga and −2.33 for O. A line's dipole needn't follow from the mean Born charges, since their principal values run from −2.83 to −1.94 for O."]}, "run_times": {"this_property": ["Our DFT code, r²SCAN DFPT Γ-point phonons, permittivity and Born charges with their ground state (20 atoms, 48 k-points, 96-point k-mesh for the field's response in a reduced basis): 1.7 min on one H100 GPU."]}}